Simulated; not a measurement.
{"formula": "Hf2Cu2Zn15", "space_group": "R-3m", "property": "Bader charges", "method": {"name": "r²SCAN, with Bader's analysis of the density", "program": "our DFT code", "known_error": "In our tests on over 100 crystals, our DFT code's and VASP's mean charges of an element differed by 0.01 e in the median, and by about 0.3 e at most, in perchlorates, where our DFT code's match a calculation with all the electrons."}, "notes": ["Sites are numbered by element in the order of the structure's list, and are given only where an element's atoms differ by 0.05 e or more.", "A Bader charge is not an oxidation state: in a salt it's usually smaller, and in an alloy it also counts how the atoms share the space.", "Our own script averages the atoms' charges, and gives any maximum of the density on a bond between two like atoms of a non-metal or metalloid to those atoms.", "Electrons between the atoms, as in an electride, count as an atom's unless the density has a maximum there.", "The values leave out spin–orbit coupling."], "structure": {"cell": {"a": 8.598, "c": 12.724}, "sites": [["Hf", "6c", 0, 0, 0.3327], ["Cu", "6c", 0, 0, 0.1024], ["Zn", "9d", 0.5, 0, 0.5], ["Zn", "18f", 0.2961, 0, 0], ["Zn", "18h", 0.1622, 0.8378, 0.4832]], "relaxed_in": "r²SCAN", "starting_structure": "a calculated one from the Alexandria database"}, "values": {"mean_charges_e": {"Hf": 1.5, "Cu": -0.28, "Zn": -0.16}, "charges_of_unlike_sites_e": {"Zn1": -0.09, "Zn2": -0.17, "Zn3": -0.19}, "mean_basin_volumes_Å3": {"Hf": 16.6, "Cu": 14.2, "Zn": 14.0}}, "ground_state": {"method": "r²SCAN", "program": "our DFT code", "energy_above_hull_meV_per_atom": 33, "magnetic_order": "none"}, "run_times": {"this_property": ["Our DFT code, r²SCAN single point with Bader charges (19 atoms, 400 k-points): 31 s on 16 vCPUs (Intel Xeon)."]}}